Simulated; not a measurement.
{"formula": "Sr2Au2Sb", "space_group": "Immm", "property": "Mössbauer parameters", "of": {"nucleus": "121Sb"}, "method": {"name": "r²SCAN+rVV10", "program": "dft", "known_error": "In our tests its isomer shifts missed 16 measured ones by 0.5 mm/s on average, and its quadrupole couplings missed 83 measured ones of various elements, three of them Sb's, by 10% in the median."}, "notes": ["The parameters are for atoms at rest. Velocities are for the γ ray of 37.13 keV. The coupling is eQVzz, for the ground level's tabulated quadrupole moment Q of −543 mb (Stone, IAEA, INDC(NDS)-0833, 2021).", "The isomer shift is against InSb, from the density at the nucleus by a straight line that is fitted to the measured shifts of 16 sites. In our tests that line put InSb itself at +0.47 mm/s, and not at zero. How well it ranks similar crystals hasn't been tested.", "Spin–orbit coupling is left out, which can move the gradients at and beside Au and Sb. In our tests it moved some heavy elements' by next to nothing, and Bi's in Bi₂Se₃ by over half."], "structure": {"cell": {"a": 4.625, "b": 6.656, "c": 8.784}, "sites": [["Sr", "4i", 0, 0, 0.2911], ["Au", "4g", 0, 0.2926, 0], ["Sb", "2b", 0, 0.5, 0.5]], "relaxed_in": "r²SCAN+rVV10", "starting_structure": "a calculated one from the Alexandria database"}, "values": {"sites": {"Sb": {"isomer_shift_mm_per_s": -0.03, "quadrupole_coupling_mm_per_s": 8.79, "Vzz_1e21_V_per_m2": -20.0, "asymmetry": 0.16, "Vzz_axis": "along c"}}}, "ground_state": {"method": "r²SCAN+rVV10", "program": "dft", "energy_above_hull_meV_per_atom": 101, "magnetic_order": "none"}, "notes_on_the_results": {"notes": ["By Löwdin's projections, Sb's valence shell holds 1.58 s and 3.78 p electrons, of which the p orbital along the axis of Vzz holds 1.36 electrons, and the two across it 1.21 each on average. These counts move charge from anions to cations, so they compare only between sites with like neighbours, and to about 0.03 electron. In our tests an imbalance of under 0.2 electron followed the gradient poorly. In a few test crystals an s electron was worth about −19 mm/s of shift, and a p electron +1."]}, "run_times": {"this_property": ["r²SCAN+rVV10 single point with electric field gradients, 2 runs (5 atoms): 9 s (1,536 k-points) and 17 s (3,200 k-points) on 16 vCPUs (AMD EPYC).", "r²SCAN+rVV10 single point (5 atoms, 720 k-points): 23 s on 4 vCPUs (AMD EPYC).", "Together these used 8.5 vCPU-minutes."]}}